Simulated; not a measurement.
{"formula": "BaMnV2O8", "space_group": "P-3", "property": "magnetic ordering temperature, exchange couplings and magnons", "method": {"name": "r²SCAN+U (U = 1.7 eV on Mn and 1 eV on V) fit to collinear orders' energies, with a classical Monte Carlo", "program": "The DFT code and UppASD 6.0.2", "known_error": "On oxides and fluorides with a U it was mostly too low, and came within a quarter of the measured ordering temperature for 7 of 9 in our first test but only 1 of 11 in a second, where it gave 0.1 to 2 times the measured one, and it was far too high for a ferromagnetic iodide."}, "notes": ["These values belong to the calculated collinear order, which may well not be the real one, and another order would have others.", "The couplings are from the energies of collinear orders, with the relaxed crystal held. 6 runs were made, in cells of up to 24 atoms. The k-meshes have 32 to 36 points.", "They are fitted to E = −Σ J e·e over pairs of unit vectors, so a positive J favours parallel spins. There are 3 couplings, out to 8.9 Å, which take in those of longer bonds. The fit has no separate term for one bond within that reach, at 8.90 Å, so its coupling is either missing or taken in by others. They have as many terms as there are energies, so nothing tests the fit.", "The Curie–Weiss temperature is much rougher than an ordering temperature, and can have the wrong sign where couplings compete.", "A coupling's neighbours are the number of such pairs that an atom of its first site has, on average.", "With the same couplings, quantum spins S would have mean-field and Curie–Weiss temperatures (S + 1)/S times as large as these classical ones.", "With a U the couplings and magnons may still be too strong. Classical spins order too low, which can hide that in the temperature.", "The remaining notes are on the crystal's structure and ground state.", "In our tests on oxides, the gap in r²SCAN with a U missed measured ones by 0.5 eV on average, and was about as often too wide as too narrow.", "r²SCAN+U can choose the wrong magnetic order, or give one to a crystal that really has none."], "caution": "Some of these results are doubtful; see the notes after them.", "values": {"curie_temperature_K": 11, "mean_field_temperature_K": 21, "curie_weiss_temperature_K": 21, "model_keeps_the_order": true, "magnon_bandwidth_meV": 5.4, "spin_wave_stiffness_meV_Å2": 5.7, "exchange_stiffness_pJ_per_m": 0.04, "mean_spins_with_what_they_induce_μB": {"Mn": 3.0}, "chief_couplings": [{"pair": "Mn–Mn", "distance_Å": 5.18, "neighbours": 6, "J_meV": 0.9}, {"pair": "Mn–Mn", "distance_Å": 7.24, "neighbours": 2, "J_meV": 0.01}, {"pair": "Mn–Mn", "distance_Å": 8.9, "neighbours": 6, "J_meV": 0.0}]}, "structure": {"cell": {"a": 5.183, "c": 7.239}, "sites": [["Ba", "1a", 0, 0, 0], ["Mn", "1b", 0, 0, 0.5], ["V", "2d", "1/3", "2/3", 0.2813], ["O", "2d", "1/3", "2/3", 0.0528], ["O", "6g", 0.0571, 0.3134, 0.344]], "relaxed_in": "r²SCAN+U (U = 1.7 eV on Mn and 1 eV on V)", "starting_structure": "a calculated one from the Alexandria database"}, "ground_state": {"method": "r²SCAN+U", "program": "dft", "energy_above_hull_meV_per_atom": 5, "magnetic_order": "ferromagnetic", "kind_of_order_is_decided_in_this_method": false}, "notes_on_the_results": {"notes": ["All of one atom's couplings add up to: Mn +5.40 meV.", "In the model this order is stable against every small turn, so no spiral, canting or other order lies lower.", "In one direction its order has next to no stiffness, since its layers or chains are hardly coupled or since couplings cancel, and a lone layer or chain of such spins never quite orders. So the Monte Carlo's figure is only an estimate: the temperature at which the order spreads across the finite sample that was simulated, or across one of its layers. Whether and where the real crystal orders would depend on its anisotropy and on quantum fluctuations, which are left out.", "The magnons are from linear spin-wave theory without anisotropy. Their stiffness is the geometric mean of three principal values that run from 0.32 to 24 meV Å².", "The remaining notes are on the crystal's structure and ground state.", "The magnetic order is undecided, since the lowest states are too close to rank with confidence."]}, "run_times": {"this_property": ["r²SCAN+U single point, 4 runs (24 atoms, spin-polarised): from 10 s (36 k-points) to 13 s (32 k-points) on 16 vCPUs (AMD EPYC), summing to 46 s.", "r²SCAN+U single point, 2 runs (24 atoms, 36 k-points, spin-polarised): 17 to 24 s each on 4 vCPUs (AMD EPYC).", "UppASD, classical Heisenberg Monte Carlo temperature scan with the model's ground state and spin waves (1 spin and 7 couplings per cell, supercells of some thousands of spins): 26 s on 16 vCPUs (AMD EPYC).", "Together these used 22 vCPU-minutes."]}}